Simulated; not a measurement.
{"formula": "Bi2MnSe4", "space_group": "C2/m", "property": "dielectric response", "method": {"name": "r²SCAN+rVV10 finite displacements for the vibrations and the Born charges, by forces and Berry phases, and HSE06 perturbation theory for the electronic permittivity, at 0 K, in its magnetic order and averaged over that order's domains", "program": "dft", "known_error": "In our tests of this method on magnetic insulators in which HSE06 gave a value, most of them with a U, the electronic permittivity was typically 5% from the measured one (12 crystals, whose mean errors reached 10%), and the static one typically 7% (15, many measured at room temperature, whose mean errors reached 21%)."}, "notes": ["Perturbation theory here doesn't take r²SCAN with spin, so the electronic permittivity is HSE06's, on the same structure.", "The indices and the reflectance, at normal incidence, hold well below the gap and above the vibrations, and the polarisability is by Clausius and Mossotti's relation. A single permittivity is a mean over directions, and the single index and the reflectance follow from the mean electronic permittivity. The principal indices are listed lowest first, and the birefringence is their spread.", "Tensors have x along a and y in the plane of a and b, and a Born tensor is that of the atom at its site's listed position, with a row for each direction of the field. An element's sites are numbered in the structure's order.", "The listed frequencies are harmonic, at Γ and transverse, with each degenerate set given once. Stability away from Γ wasn't calculated.", "The values leave out spin–orbit coupling.", "The remaining notes are on the crystal's structure and ground state.", "Without spin–orbit coupling, the gap in r²SCAN+rVV10 of a compound of Pb, Bi or Po can be far wider than the real one, as it is in PbTe and Bi₂Te₃.", "With spin–orbit coupling a gap in r²SCAN+rVV10 is usually too narrow, so it needn't be nearer the real one than the gap without.", "r²SCAN+rVV10 can choose the wrong magnetic order, or give one to a crystal that really has none."], "caution": "Some of these results are doubtful; see the notes after them.", "values": {"static_permittivity": null, "electronic_permittivity": 12.3, "ionic_permittivity": null, "refractive_index": 3.5, "principal_refractive_indices": [3.34, 3.433, 3.724], "birefringence": 0.384, "reflectance_below_the_gap": 0.309, "electronic_polarisability_Å3_per_formula_unit": 34.8, "static_permittivity_tensor": null, "electronic_permittivity_tensor": [[11.8, 0, 0.1], [0, 13.9, 0], [0.1, 0, 11.2]], "born_charges_e": [{"site": "Bi1", "mean": 5.13, "tensor": [[4.37, 0, 0.83], [0, 6.01, 0], [-0.32, 0, 5.0]]}, {"site": "Bi2", "mean": 4.96, "tensor": [[4.2, 0, -0.31], [0, 6.53, 0], [0.71, 0, 4.15]]}, {"site": "Mn1", "mean": 3.03, "tensor": [[3.99, 0, -0.76], [0, 3.12, 0], [-0.81, 0, 1.98]]}, {"site": "Mn2", "mean": 3.11, "tensor": [[4.16, 0, 0.46], [0, 3.25, 0], [0.61, 0, 1.93]]}, {"site": "Se1", "mean": -3.2, "tensor": [[-3.08, 0, -0.85], [0, -3.71, 0], [-1.39, 0, -2.83]]}, {"site": "Se2", "mean": -3.35, "tensor": [[-2.88, 0, 0.77], [0, -4.7, 0], [1.13, 0, -2.47]]}, {"site": "Se3", "mean": -3.11, "tensor": [[-3.2, 0, -0.35], [0, -3.52, 0], [-0.39, 0, -2.62]]}, {"site": "Se4", "mean": -3.49, "tensor": [[-3.5, 0, 0.06], [0, -3.8, 0], [0.35, 0, -3.18]]}], "infrared_active_frequencies_cm-1": [12, 31, 46, 71, 71, 75, 77, 100, 108, 111, 119, 127, 136, 141, 149, 149, 160, 172, 176, 192, 219], "permittivity_that_each_adds": null, "other_optical_frequencies_cm-1": [33, 47, 47, 62, 71, 78, 92, 98, 109, 119, 135, 138, 139, 156, 158, 164, 172, 181], "highest_polar_longitudinal_frequency_cm-1": 228}, "structure": {"cell": {"a": 13.221, "b": 4.057, "c": 15.274, "beta": 115.54}, "sites": [["Bi", "4i", 0.2201, 0, 0.3714], ["Bi", "4i", 0.3518, 0, 0.1398], ["Mn", "2a", 0, 0, 0], ["Mn", "2c", 0, 0, 0.5], ["Se", "4i", 0.0144, 0, 0.1747], ["Se", "4i", 0.1663, 0, 0.6797], ["Se", "4i", 0.3425, 0, 0.9561], ["Se", "4i", 0.4015, 0, 0.557]], "relaxed_in": "r²SCAN+rVV10", "starting_structure": "a calculated one from the Materials Project"}, "ground_state": {"method": "r²SCAN+rVV10", "program": "dft", "energy_above_hull_meV_per_atom": 1, "magnetic_order": "antiferromagnetic"}, "notes_on_the_results": {"notes": ["The static permittivity is too unsure to count as a result. A polar vibration, at 12 cm⁻¹, is too near zero to tell whether the crystal would distort, since for such a vibration a real frequency under 20 cm⁻¹ can't be told from an imaginary one. As calculated, the static permittivity would be 112 along b, and from 30.8 to 38.7 in the plane of a and c, with a mean of 60.6. The polar vibrations' mean frequency, weighted by what each adds and taken over inverse squares, is only roughly 19 cm⁻¹.", "The lowest optical vibration's kinetic energy is 56% Bi and 37% Se, and the highest one's 65% Mn and 33% Se.", "Where the gap without exact exchange is narrow or closed, as it is here, HSE06's electronic permittivity can be far off.", "The structure's symmetry forbids piezoelectricity.", "For comparison, the crystal was relaxed again and calculated wholly in PBEsol, with a U of 3.9 eV on Mn, without dispersion forces. Its volume there is 1.0% smaller. Its gap on the k-mesh is then 0.99 eV. That gives a mean electronic permittivity of 15.60 and a static one of 59.9, with the lowest vibration at 14 cm⁻¹. That relaxation, and any run in PBEsol with phonons or Berry phases, count in this record's times, but not in its values.", "The remaining notes are on the crystal's structure and ground state.", "The ground state's band edges weren't searched for again with spin–orbit coupling, so its gap with that may be too wide."]}, "run_times": {"this_property": ["r²SCAN+rVV10 finite-difference Γ-point phonons with their ground state (28 atoms, 40 k-points, spin-polarised): 4.2 h on 16 vCPUs (AMD EPYC).", "r²SCAN+rVV10 single point with Berry-phase polarisation, 43 runs (28 atoms, 90 k-points, spin-polarised): 13 to 34 min each on 16 vCPUs (AMD EPYC), summing to 18 h.", "HSE06 single point (28 atoms, 18 k-points, spin-polarised): 2.4 min on 16 vCPUs (AMD EPYC).", "HSE06 DFPT permittivity and Born charges with their ground state (28 atoms, 18 k-points, further k-points of its own for the field's response, spin-polarised): 7.6 h on 32 vCPUs (AMD EPYC).", "PBEsol+U single point, 2 runs (28 atoms, spin-polarised): 14 s (18 k-points) and 34 s (72 k-points) on 16 vCPUs (AMD EPYC).", "PBEsol+U relaxation (28 atoms, 18 k-points, spin-polarised, 6 steps): 28 s on 16 vCPUs (AMD EPYC).", "PBEsol+U single point with band energies, 4 runs (28 atoms, 72 k-points, spin-polarised): from 46 s (bands at 15 k-points) to 2.4 min (bands at 112 k-points) on 16 vCPUs (AMD EPYC), summing to 5.5 min.", "PBEsol+U DFPT Γ-point phonons, permittivity and Born charges with their ground state (28 atoms, 40 k-points, spin-polarised): 3.7 h on 32 vCPUs (AMD EPYC).", "PBEsol+U DFPT Γ-point phonons with their ground state (28 atoms, 126 k-points, spin-polarised): 15 h on 32 vCPUs (Intel Xeon).", "Together these used 1190 vCPU-hours."]}}